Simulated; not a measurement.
{"film": "amorphous Ga–Zn oxide (Ga:Zn = 5:1)", "defect": "one H in an oxygen vacancy", "series": "Single H atoms in oxygen vacancies in amorphous Ga–Zn oxide (Ga:Zn = 5:1), from site to site", "method": "Plane-wave PAW DFT in our DFT code, at the one k-point (¼, ¼, ¼) and at the film's own fixed lattice. r²SCAN found the structures, with the middle of a smooth cutoff at 330 eV in the searches and then at 540 eV. HSE06, DD-PBE0 and HISS are single points at those structures, at 510 eV. DD-PBE0 has 1/ε∞ = 0.309 of exact exchange, by the film's calculated ε∞, and HISS is a double range-separated hybrid. An even number of electrons was relaxed without spin, and then tested for a lower magnetic state in r²SCAN, but in the hybrids only at saddles with a narrow gap. \"HSE06, relaxed\" is no single point, but has each structure converged again in HSE06. At each charge DFT relaxed starting structures about the site, and for a full shell that stayed there a learned potential proposed more. The lowest form at the site was taken, which needn't be the lowest in the cell. Where hops were searched, it then settled, step by step, into any lower minimum that it reaches with its electrons kept, either over less than 0.2 eV or, if that minimum is no hop away, by a way no higher than its lowest hop. Values are for the settled form unless they say otherwise. Only forms with the H on metal were searched, and a hydroxyl beside trapped electrons may lie lower. Further electrons count as the defect's if a metal within 4.2 Å of the H has a good share of them, so their trap may be a new bond beside it. Some starts at −1 moved metals or an O by 1 to 3 Å to make room for one, and how fast such a form arises is unknown. The learned potential followed up only the first round of those starts, and only where that gave a new or lower form. A formation energy has the Fermi level at the conduction edge, counts O from ½O₂ and H from ½H₂ at rest, and has Kumagai and Oba's correction for a charge's images. A level (q/q′) is the Fermi level at which those charges tie. Levels are counted from the same method's conduction edge in the perfect cell, with its atoms at rest, so a negative one is in the gap and a positive one in the band. That edge is at Γ, from a 2×2×2 mesh. Electrons that spread over more than a quarter of the atoms are the band's, and give no value. Atoms' shares and charges, lengths and harmonic wavenumbers are r²SCAN's. A free energy adds the ideal gas and three modes for each atom that comes or goes, and no other change in the film's vibrations or edges. To see whether the glass itself had relaxed, each full shell's form was undone, with any missing O put back in the best of up to 25 holes. A form one hop away wasn't, and may include such a gain. It's the end of one of the lowest few hops, and others may end lower. In, Ga and Zn count as bonded to O within 2.65, 2.35 and 2.5 Å, and to H within 2.45, 2.2 and 2.25. A bond to O is broken or made if it passes that by 0.15 Å on both sides. Coordinates are in Å from the O, the vacant site, the H or the middle of two H.", "film's_making": "The film is modelled by 8 cubic, periodic and stoichiometric cells of 174 atoms, with no surface and no hydrogen of their own. A learned potential cooled each from a melt, at 10 K/ps from 1,900 to 700 K, at no pressure. r²SCAN relaxed the cells to zero pressure, though a cube keeps a shear stress of about 1 GPa, and aged them: it put a vacancy (neutral, and +2) or a proton at each O, or a hydride beside each metal atom, relaxed, undid that and relaxed again, and kept any form that was over 0.04 eV lower with no O–O or metal–metal bond. A wider search can still find lower ones. A sputtered or ALD film isn't made so, and its structure may differ.", "known_errors": "At 34 sites r²SCAN's search was repeated with twice the effort and another seed. Of their 60 forms, 49 kept their energy within 0.05 eV. Seven came out lower, by up to 0.4 eV (about 30% of r²SCAN's gap), and four higher, by up to 0.75. Forms in five compositions were relaxed again in cells eight times as large, in r²SCAN at the lower cutoff and with no new search. Some bare vacancies then gave their electrons to the band, and fell by 0.4 to 1.5 eV (30% of r²SCAN's gap or more), so the small cell can hold forms that a film wouldn't. They were all three neutral ones whose filled level lay within 0.3 eV of the conduction edge, three of 13 from there to 0.7, and seven of nine at +1 within 0.6, but none of 13 deeper forms. With electrons kept at the defect, 39 levels moved by 0.05 eV (root mean square; 4% of that gap), and 81 formation energies by 0.06, but 20 others, in which more than five atoms move over 0.5 Å, by 0.18 (15%). At the same structures, 16 r²SCAN levels differed in VASP by 0.04 eV, and 40 formation energies by 0.07 (root mean squares; 3 and 5% of the gap). From each method's conduction edge, 29 levels lay on average 0.57 eV higher in r²SCAN than in the RPA with G₀W₀'s edge, and 0.40 higher in HSE06 (19 and 14% of G₀W₀'s gap). DD-PBE0's and HISS's differed from the RPA's by 2 and 5% of it (root mean squares), though their gaps are 17% wider. Those tests were made before starts that rearrange the film were added at −1. With about twice the starts, that form's energy then stayed within 0.05 eV at 11 of 16 sites, fell at two, by up to 0.7 eV (about half of r²SCAN's gap), and rose at three, by up to 0.5. In cells eight times as large, 20 forms with two electrons trapped beside one H were relaxed again too. Five of the nine whose filled level lay over r²SCAN's conduction edge or within 0.3 eV of it gave them to the band, but none of 11 deeper ones. With their electrons kept, their levels moved by 0.05 eV (root mean square; 3% of r²SCAN's gap). ", "lab_check": "We found no measured thermodynamic level or formation energy of this defect in an amorphous film, so those and their trends with composition are unchecked. In crystalline ZnO, r²SCAN makes H on an O site a shallow donor, as is observed. Five of hydrogen's harmonic wavenumbers in crystalline ZnO and In₂O₃ were 5.3% from measured ones in r²SCAN (root mean square, with the stretches' anharmonicity taken out), which just misses our bar of 5%. This defect's two were 8% low and 5% high. HSE06's gap of amorphous InGaZnO₄ is 21% under measured ones, and DD-PBE0's and HISS's are 8 to 9% over.", "cell": {"atoms": "Ga60 Zn12 O102", "side_Å": 12.83, "film's_density_g/cm³": 5.2}, "site": "cell 5, site 133 (Ga2Zn), an O that was chosen at random, apart from its cell's others", "that_O_in_the_perfect_film": {"its_metals_(and_how_many_O_each_has)": "Ga at 1.81 Å (4 O), Ga at 1.92 Å (5 O), Zn at 2.02 Å (4 O)", "Bader_charge_e": -1.32, "electron's_potential_energy_over_the_mean_at_O_eV": 0.44, "atoms_within_3.5_Å_xyz": "O 0.00 0.00 0.00; Ga -0.68 1.62 0.44; Ga 0.75 -1.02 -1.44; Zn -0.74 -1.72 0.76; O -0.79 -0.60 -2.48; O 1.55 1.46 1.63; O 0.69 -2.57 -0.38; O 2.56 -0.39 -0.88; Ga 2.58 0.15 0.90; O -1.53 1.30 2.09; O -2.04 1.86 -0.95; Ga -1.60 1.01 -2.57; O 0.14 3.31 0.34; O -0.52 -2.00 2.62; O -2.55 -2.18 0.19; O 2.38 -1.32 1.98"}, "cell's_gap_eV": {"r²SCAN": 2.24, "HSE06": 3.39, "DD-PBE0": 4.71, "HISS": 4.43, "HSE06, relaxed": 3.41}, "calculated_static_permittivity_in_the_correction": 11.0, "charges": [{"charge": "+1", "starting_structures": "28", "hydrogen_is": "H on metal", "hydrogen": [{"nearest_O_Å": 2.53, "its_metals": "Ga at 1.56 Å (3 O)", "Bader_charge_e": -0.42}], "from_the_chosen_site_Å": 0.46, "film's_change": {"furthest_move": "O by 0.64 Å", "move_over_0.5_Å": "2 O", "bonds_broken": "4 Ga–O and 1 Zn–O", "bonds_made": "3 Ga–O and 1 Zn–O"}, "atoms_within_3.5_Å_xyz": "H 0.00 0.00 0.00; Ga -0.72 1.23 0.63; Ga 0.90 -1.37 -1.52; O -0.88 -1.08 -2.11; O 1.57 0.97 1.84; O -2.12 1.44 -0.70; O 2.53 -0.65 -0.64; O 0.76 -2.71 -0.24; Zn -0.72 -2.62 0.93; Ga -1.65 0.56 -2.30; O -1.51 0.93 2.30; O 0.15 2.88 0.58; Ga 2.73 -0.29 1.18; Ga 1.99 2.55 0.96", "H's_wavenumbers_cm⁻¹": [1914, 801, 505], "formation_energy_eV": {"r²SCAN": 3.56, "HSE06": 3.65, "DD-PBE0": 4.23, "HISS": 4.27, "HSE06, relaxed": 3.69}, "of_which_the_images'_correction_in_r²SCAN_eV": 0.12, "to_add_for_a_free_energy_eV": {"for its O, against 0.2 bar of O₂": {"100 °C": -0.39}, "for its H, against 0.05 bar of H₂": {"100 °C": 0.31}, "note": "Those two gases can't be in equilibrium together. In H₂, water sets a far lower potential for O, which wasn't calculated."}}, {"charge": "0", "starting_structures": "12, of which 4 gave electrons to the conduction band", "hydrogen_is": "H on metal", "hydrogen": [{"nearest_O_Å": 2.607, "its_metals": "Ga at 1.71 Å (4 O), Zn at 1.74 Å (3 O)", "Bader_charge_e": -0.46}], "trapped_electrons": {"of_the_highest_filled_level": "Ga with 3 O has 29% (and gains 0.44 e), Ga with 4 O has 10% (and gains 0.29 e)", "closest_of_those_metals": "Ga–Ga at 2.67 Å, against 3.20 in the perfect film"}, "from_the_chosen_site_Å": 0.52, "film's_change": {"furthest_move": "Ga by 0.96 Å", "move_over_0.5_Å": "1 Ga", "bonds_broken": "2 Ga–O and 1 Zn–O", "bonds_made": "4 Ga–O"}, "trapped_electrons'_Kohn–Sham_level_eV": {"r²SCAN": -0.3, "HSE06": -0.9, "DD-PBE0": -2.03, "HISS": -1.48, "HSE06, relaxed": -0.96}, "formation_energy_eV": {"r²SCAN": 4.98, "HSE06": 4.89, "DD-PBE0": 4.99, "HISS": 5.26, "HSE06, relaxed": 4.9}}, {"charge": "−1", "starting_structures": "113, of which 32 gave electrons to the conduction band, 7 trapped their charge elsewhere in the film and 6 went to another place or bonding", "hydrogen_is": "H on metal", "hydrogen": [{"nearest_O_Å": 2.31, "its_metals": "Zn at 1.65 Å (3 O), Ga at 1.73 Å (4 O)", "Bader_charge_e": -0.47}], "trapped_electrons": {"of_the_highest_filled_level": "Ga with 3 O has 17% (and gains 0.73 e), Ga with 3 O has 15% (and gains 0.49 e)", "closest_of_those_metals": "Ga–Ga at 2.38 Å, against 2.94 in the perfect film"}, "from_the_chosen_site_Å": 0.81, "film's_change": {"furthest_move": "O by 3.30 Å", "move_over_0.5_Å": "1 O and 1 Zn", "bonds_broken": "2 Ga–O and 2 Zn–O", "bonds_made": "4 Ga–O and 1 Zn–O"}, "atoms_within_3.5_Å_xyz": "H 0.00 0.00 0.00; Zn -0.25 -1.62 0.20; Ga -0.09 1.70 -0.33; O -0.86 1.51 1.53; O 0.89 1.17 -1.90; Ga 1.29 -0.71 -2.03; O 1.25 -2.25 -0.93; O 0.02 -2.15 2.00; O -1.59 1.97 -1.48; O -2.04 -2.09 -0.33; O -0.46 -0.72 -2.93; Ga 3.02 0.65 0.48; Ga -0.79 1.11 -3.03; O 2.83 -0.90 1.53; O 3.14 -0.29 -1.20; Ga -2.72 1.54 1.47", "H's_wavenumbers_cm⁻¹": [1760, 879, 440], "trapped_electrons'_Kohn–Sham_level_eV": {"r²SCAN": -1.41, "HSE06": -2.23, "DD-PBE0": -3.41, "HISS": -2.94, "HSE06, relaxed": -2.25}, "formation_energy_eV": {"r²SCAN": 4.7, "HSE06": 4.33, "DD-PBE0": 3.89, "HISS": 4.32, "HSE06, relaxed": 4.29}, "of_which_the_images'_correction_in_r²SCAN_eV": 0.15, "to_add_for_a_free_energy_eV": {"for its O, against 0.2 bar of O₂": {"100 °C": -0.39}, "for its H, against 0.05 bar of H₂": {"100 °C": 0.3}, "note": "Those two gases can't be in equilibrium together. In H₂, water sets a far lower potential for O, which wasn't calculated."}}], "level_(+1/−1)_from_the_conduction_edge_eV": {"r²SCAN": 0.57, "HSE06": 0.34, "DD-PBE0": -0.17, "HISS": 0.03, "HSE06, relaxed": 0.3}, "stable_charge_at_the_conduction_edge,_before_any_hop": {"r²SCAN": "+1", "HSE06": "+1", "DD-PBE0": "−1", "HISS": "+1", "HSE06, relaxed": "+1"}, "those_methods_agree_on_it": false, "formation_energy_of_this_site's_vacancy_with_no_H,_before_any_settling_elsewhere,_by_charge_eV": {"+2": {"r²SCAN": 4.45, "HSE06": 4.75, "DD-PBE0": 5.87, "HISS": 5.7, "HSE06, relaxed": 4.82}, "0": {"r²SCAN": 3.66, "HSE06": 3.37, "DD-PBE0": 3.38, "HISS": 3.48, "HSE06, relaxed": 3.38}}, "energy_of_filling_it_from_H₂,_for_each_H,_with_electrons_at_the_conduction_edge_eV": {"from charge 0 to +1": {"r²SCAN": -0.11, "HSE06": 0.27, "DD-PBE0": 0.85, "HISS": 0.79, "HSE06, relaxed": 0.3}, "from charge +2 to +1": {"r²SCAN": -0.89, "HSE06": -1.1, "DD-PBE0": -1.63, "HISS": -1.43, "HSE06, relaxed": -1.14}}, "notes": ["At charge 0, in r²SCAN, the highest filled level lies over the conduction edge or within 0.6 eV of it, so in a larger cell the band may take its electrons.", "At charge −1, a start whose charge was trapped further off, and so doesn't count as this defect's, lay 0.3 eV lower in the search.", "At charge −1, the film doesn't go back once the defect is undone, but in r²SCAN stays 0.26 eV over where it began."], "note_on_the_runs": "A run of rough relaxations has up to four, with the time of all and the steps of the longest.", "run_times": ["rough r²SCAN relaxations of a search, in our DFT code, 71 runs (174 atoms): 95 to 2,873 s each on 4 vCPUs (AMD EPYC, AMD EPYC 9755, Intel Xeon).", "relaxations with a learned potential, and not DFT, 2 runs (174 atoms): 6 s each on one shared H100.", "rough r²SCAN relaxations of a search, in our DFT code, 9 runs (174 atoms): 10 to 33 s each on one H100.", "r²SCAN relaxation and single point, in our DFT code, 3 runs (174 atoms): 12 to 16 s each on one H100.", "single points in HSE06, DD-PBE0, HISS, with the search for lower states, in our DFT code, 5 runs (174 atoms): 38 to 134 s each on one H100.", "HSE06 relaxation and single point, in our DFT code, 5 runs (174 atoms): 22 to 65 s each on one H100.", "r²SCAN force constants by finite differences, in our DFT code, 3 runs (174 atoms): 311 to 358 s each on 8 vCPUs (AMD EPYC 9755).", "r²SCAN relaxation and single point, in our DFT code, 4 runs (174 atoms): 148 to 862 s each on 8 vCPUs (AMD EPYC, AMD EPYC 9755).", "the molecule O₂ in each method, in our DFT code (2 atoms): 44 s on one H200.", "the molecule H₂ in each method, in our DFT code (2 atoms): 41 s on one H200.", "single points in r²SCAN, HSE06, DD-PBE0, HISS, with the search for lower states, in our DFT code (174 atoms): 126 s on one H100.", "single points in HSE06, with the search for lower states, in our DFT code (174 atoms): 47 s on one H100."]}